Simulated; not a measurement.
{"formula": "AgNiF3", "space_group": "Pm-3m", "property": "refractive index and optical absorption", "method": {"name": "r²SCAN+U by independent particles, moved to HSE06's gap, without excitons, local fields, phonons or spin–orbit coupling", "program": "dft", "known_error": "We have no test on magnets, and in our tests on 54 other crystals with direct gaps over 1.2 eV, it missed the refractive index measured below the gap by 3% on average."}, "notes": ["In a magnet one shift for all transitions is crude, and those within an ion's own shell, which colour many such crystals, are missing.", "The onsets share the error of HSE06's gap. In our tests on 44 magnetic insulators of 3d metals, HSE06 missed the measured gap, mostly an edge of absorption, by 0.7 eV on average, and was usually too wide.", "The remaining notes are on the crystal's structure and ground state.", "In our tests on five chlorides and bromides, the gap in r²SCAN with a U was up to 1.5 eV too narrow. We have tested no fluoride, whose gap may be several eV too narrow.", "r²SCAN+U can choose the wrong magnetic order, or give one to a crystal that really has none."], "caution": "The crystal's structure or ground state is in some doubt; see the notes after the results.", "structure": {"cell": {"a": 3.948}, "sites": [["Ag", "1a", 0, 0, 0], ["Ni", "1b", 0.5, 0.5, 0.5], ["F", "3c", 0, 0.5, 0.5]], "relaxed_in": "r²SCAN+U (U = 2.4 eV on Ni)", "starting_structure": "a calculated one from the Alexandria database"}, "values": {"refractive_index_at_long_wavelengths": 1.68, "electronic_permittivity": 2.83, "refractive_index_at_589_nm": 1.71, "abbe_number": 41, "onset_of_direct_absorption_at_1_per_μm_eV": 4.31, "onset_above_band_gap_eV": 0.7, "onset_of_direct_absorption_at_10_per_μm_eV": 5.83, "direct_absorption_at_589_nm_per_μm": 0, "efficiency_of_an_ideal_solar_cell_0.5_μm_thick_by_direct_absorption_percent": 0.0}, "ground_state": {"method": "r²SCAN+U", "program": "dft", "energy_above_hull_meV_per_atom": 27, "magnetic_order": "antiferromagnetic"}, "notes_on_the_results": {"notes": ["Every transition is moved up by 1.00 eV, which makes the least direct gap 3.70 eV, as in HSE06. The band gap in HSE06 is 3.62 eV, and without phonons nothing is absorbed between the two.", "The transition across r²SCAN+U's least direct gap is forbidden or nearly so: its Kane energy 2|p|²/m is under 0.01 eV. The first transition at that point whose mean Kane energy is 1 eV or more lies 2.10 eV higher.", "Direct absorption that is under 1 per μm, but can still matter in a thick piece, begins at the least direct gap of 3.70 eV.", "Up to 11 eV, the mean ε₂, smoothed by 0.1 eV, has a peak of 4.3 at 7.1 eV.", "The remaining notes are on the crystal's structure and ground state.", "The crystal lies 27 meV per atom above another structure of this formula, one from our own calculations in space group Pnma."]}, "run_times": {"this_property": ["HSE06 single point (10 atoms, 4×4×4 k-mesh, spin-polarised): 17 s on 16 vCPUs (AMD EPYC).", "r²SCAN+U single point with independent-particle optics (10 atoms, 7×7×7 k-mesh, 97 bands, k·p interpolation between the k-points, spin-polarised): 58 s on 4 vCPUs (AMD EPYC).", "r²SCAN+U single point with independent-particle optics (10 atoms, 7×7×7 k-mesh, 1 k-point for the optics, 26 empty bands, spin-polarised): 27 s on 4 vCPUs (AMD EPYC).", "Together these used 10 vCPU-minutes."]}}